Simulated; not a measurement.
{"formula": "Bi2ZnO5", "space_group": "Pbca", "property": "electric field gradients and quadrupole couplings", "method": {"name": "r²SCAN", "program": "dft", "known_error": "In our tests on 74 crystals, 83 quadrupole couplings of various elements lay typically 10% from the measured ones, and within 25% four times in five, though small ones can be far off."}, "notes": ["The gradients are for atoms at rest. Vzz is the tensor's principal value of largest size. A coupling is the size of eQVzz/h, for the isotope's tabulated quadrupole moment Q (Stone, IAEA, INDC(NDS)-0833, 2021, and for Bi arXiv:2503.19488). A site's number counts its element's sites in the structure's order. The gradients are calculated with harder PAW data than usual, which can change the gradients at elements other than Bi by about a tenth.", "Spin–orbit coupling is left out, which can move the gradients at and beside Bi. In our tests it moved some heavy elements' by next to nothing, and Bi's in Bi₂Se₃ by over half.", "The remaining notes are on the crystal's structure and ground state.", "The gap of an oxide of Zn, Cd, In or tetravalent Sn in r²SCAN is often half the real one."], "caution": "Some of these results are doubtful; see the notes after them.", "structure": {"cell": {"a": 5.524, "b": 16.029, "c": 10.074}, "sites": [["Bi", "8c", 0.1137, 0.2497, 0.1361], ["Bi", "8c", 0.1118, 0.0631, 0.3828], ["Zn", "8c", 0.0533, 0.1007, 0.8588], ["O", "8c", 0.09, 0.5098, 0.2751], ["O", "8c", 0.0267, 0.6767, 0.1909], ["O", "8c", 0.184, 0.5524, 0.9837], ["O", "8c", 0.1771, 0.6367, 0.5061], ["O", "8c", 0.3142, 0.1733, 0.7749]], "relaxed_in": "r²SCAN", "starting_structure": "a calculated one from the Materials Project"}, "values": {"sites": {"Bi1": {"Vzz_1e21_V_per_m2": -45.7, "asymmetry": 0.33, "Vzz_axis": "at 29° to its shortest bond (to O)", "isotope": "209Bi", "quadrupole_coupling_size_MHz": 467, "highest_NQR_line_MHz": 77.1}, "Bi2": {"Vzz_1e21_V_per_m2": 11.9, "asymmetry": 0.59, "Vzz_axis": "towards a neighbouring O", "isotope": "209Bi", "quadrupole_coupling_size_MHz": 122, "highest_NQR_line_MHz": 19.7}, "Zn": {"Vzz_1e21_V_per_m2": -4.96, "asymmetry": 0.57, "isotope": "67Zn", "quadrupole_coupling_size_MHz": 14.6, "highest_NQR_line_MHz": 4.16}, "O1": {"Vzz_1e21_V_per_m2": -12.4, "asymmetry": 0.68, "isotope": "17O", "quadrupole_coupling_size_MHz": 7.7, "highest_NQR_line_MHz": 2.15}, "O2": {"Vzz_1e21_V_per_m2": -9.67, "asymmetry": 0.96, "isotope": "17O", "quadrupole_coupling_size_MHz": 5.98, "highest_NQR_line_MHz": 1.59}, "O3": {"Vzz_1e21_V_per_m2": -11.1, "asymmetry": 0.64, "isotope": "17O", "quadrupole_coupling_size_MHz": 6.89, "highest_NQR_line_MHz": 1.93}, "O4": {"Vzz_1e21_V_per_m2": 11.3, "asymmetry": 0.37, "isotope": "17O", "quadrupole_coupling_size_MHz": 7.0, "highest_NQR_line_MHz": 2.05}, "O5": {"Vzz_1e21_V_per_m2": -3.33, "asymmetry": 0.7, "isotope": "17O", "quadrupole_coupling_size_MHz": 2.06, "highest_NQR_line_MHz": 0.572}}}, "ground_state": {"method": "r²SCAN", "program": "dft", "energy_above_hull_meV_per_atom": 33, "magnetic_order": "none"}, "notes_on_the_results": {"notes": ["By Löwdin's projections, Bi1's p orbital along the axis of Vzz holds 0.66 electrons, and the two across it 0.52 each on average; Bi2's p orbital along the axis of Vzz holds 0.55 electrons, and the two across it 0.56 each on average. These counts move charge from anions to cations, so they compare only between sites with like neighbours, and to about 0.03 electron. In our tests an imbalance of under 0.2 electron followed the gradient poorly.", "Where the asymmetry is near 1, Vzz's sign and axis say little.", "The remaining notes are on the crystal's structure and ground state.", "The crystal's relaxation moved far from the starting structure.", "The ground state's band edges weren't searched for again with spin–orbit coupling, so its gap with that may be too wide."]}, "run_times": {"this_property": ["r²SCAN single point with electric field gradients (64 atoms, 48 k-points, 800 eV cutoff): 2.4 min on 16 vCPUs (Intel Xeon).", "r²SCAN single point (64 atoms, 48 k-points): 36 s on 16 vCPUs (AMD EPYC).", "Together these used 47 vCPU-minutes."]}}